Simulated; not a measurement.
{"film": "amorphous In–Ga oxide (In:Ga = 1:5)", "defect": "one added H", "method": "Plane-wave PAW DFT in VASP 6.6.1, with the potentials In_d, Ga_d_GW, Zn, O and H, at 450 eV, in a periodic amorphous cell of about 72 metal atoms, made self-consistent at the one k-point (¼, ¼, ¼). Each run begins with a rough one in PBEsol, which in a charged cell gives a BRMIX warning, as it starts from neutral atoms. Every run is a single point at a structure that r²SCAN relaxed in our DFT code, in a cell that a learned potential had quenched. A defect's structure is a minimum from a search about one site. It needn't be the lowest there, nor its charge the stable one. The cell has one defect for about 100 O, and a uniform background cancels any charge. Its O are matched to the perfect film's by the least movement, which also names any vacant site, and a distance from the defect is from the nearest of that site and its H. r²SCAN and LAK are meta-GGAs, and HSE06 is a screened hybrid. A quadrupole coupling, as NMR sees it, is C_Q = eQV_zz/h, where V_zz is the largest principal value in size of the electric field gradient at the nucleus, with the atoms at rest and no spin. η is that tensor's asymmetry, from 0 to 1, and near 1 the sign of C_Q means little. Q is 2.85783 for ²H, −25.58 for ¹⁷O, 772 for ¹¹⁵In, 107 for ⁷¹Ga and 122 for ⁶⁷Zn, in mb (Pyykkö, Mol. Phys. 116, 1328, 2018), the last good to 8%. The cores are frozen, so their polarisation is left out. The atoms described are any H, any hydroxyl's O, the nearest metal to any H on metal and, where electrons are trapped, the nearby metal or pair of metals whose spheres gain most s electrons in r²SCAN. Beside an H, those must also match the metals that hold the electrons in our DFT code. If that leaves no O or no metal, the most changed one is added, which is that within 4 Å whose 1s level the defect moves most, up or down. In, Ga and Zn count as bonded to O within 2.65, 2.35 and 2.5 Å, and to H within 2.45, 2.2 and 2.25, and H to O within 1.3.", "film's_making": "The film is modelled by 8 cubic, periodic and stoichiometric cells of 180 atoms, with no surface and no hydrogen of their own. A learned potential cooled each from a melt, at 10 K/ps from 1,900 to 700 K, at no pressure. r²SCAN relaxed the cells to zero pressure, though a cube keeps a shear stress of about 1 GPa, and aged them: it put a vacancy (neutral, and +2) or a proton at each O, or a hydride beside each metal atom, relaxed, undid that and relaxed again, and kept any form that was over 0.04 eV lower with no O–O or metal–metal bond. A wider search can still find lower ones. A sputtered or ALD film isn't made so, and its structure may differ.", "known_errors": "Against PySCF's r²SCAN with all electrons in 11 small molecules, the gradients at In, Ga and Zn were on average 10 to 12% too small with the usual potentials, and 2 to 4% with semicore ones, which free the next s and p shells. With either they were about 4% too small at O, and 3% too large at H. In four cells of amorphous InGaZnO₄, semicore potentials raised In's by 10%, Ga's by 9% and Zn's by 4%. No value here is corrected for that. In five defects' cells with the usual potentials, a cutoff of 600 eV or four k-points moved an element's in r²SCAN by under 1% on average. No larger cell was tried, and no second code has repeated a film.", "lab_check": "Against seven measured couplings of Zn, Ga and O in crystalline oxides and hydroxides, r²SCAN's median miss was 20%, which misses our bar of 15%, LAK's 20% and HSE06's 18%. r²SCAN's were 20 to 26% too small at three Ga, 43% at the one Zn, and up to 17% too large at three O. With semicore potentials, which we tried afterwards, its median miss was 18%. We found none at In or H, or in a film.", "series": "Quadrupole couplings: added H atoms in amorphous In–Ga oxide (In:Ga = 1:5)", "cell": {"name": "cell 1, site 151", "atoms_with_no_defect": "In12 Ga60 O108", "side_Å": 12.97, "film's_density_g/cm³": 5.5}, "charge": "−1", "hydrogen_is": "H on metal", "atoms_within_4_Å_of_the_defect_or_described_below,_by_their_numbers_in_this_cell,_xyz_in_Å": "H 180: 0.00 0.00 0.00; Ga 71: -0.95 -0.72 -1.08; O 98: -2.48 0.33 -0.19; Ga 46: -1.67 1.93 0.33; O 151: -0.35 0.43 -2.66; O 169: 0.29 -2.08 -1.76; O 85: -1.54 -2.28 0.06; O 157: 2.47 -1.28 0.28; O 177: -0.52 2.66 -0.97; O 127: -0.90 1.88 2.02; Ga 53: -1.13 -2.24 1.84; Ga 55: 0.54 2.06 -2.44; Ga 50: 0.96 2.03 2.37; Ga 57: 2.01 -2.33 -1.14; O 126: 0.60 -2.32 2.44; Ga 64: 3.36 0.29 0.59; O 163: 0.59 0.38 3.36; O 122: 2.96 1.62 -0.72; O 125: 2.59 1.17 1.98; O 175: -2.06 -0.91 2.78; Ga 27: -1.20 0.59 3.51; O 79: -2.37 -1.26 -2.71; Ga 59: 2.28 -2.58 1.66", "about_this_form": ["This form came from a search for H on metal, which usually isn't the lowest at this charge: in r²SCAN a hydroxyl beside a metal–metal bond is often lower."], "nuclei": [{"nucleus": "²H of atom 180", "is": "an H on metal", "neighbours_(and_how_many_O_each_metal_has)": "Ga at 1.61 Å (5 O); nearest O at 2.51 and 2.71 Å", "C_Q_MHz": {"r²SCAN": 0.061, "LAK": 0.063, "HSE06": 0.062}, "η": {"r²SCAN": 0.07, "LAK": 0.07, "HSE06": 0.06}}, {"nucleus": "¹⁷O of atom 98", "is": "the most changed O within 4 Å", "neighbours_(and_how_many_O_each_metal_has)": "Ga at 1.84 Å (5 O), Ga at 1.86 Å (4 O), Ga at 2.06 Å (5 O)", "from_the_defect_Å": 2.51, "in_the_perfect_film": "Ga at 1.89 Å (4 O), Ga at 1.91 Å (5 O), Ga at 1.97 Å (5 O)", "moved_from_there_Å": 0.16, "in_the_perfect_film_in_r²SCAN": {"C_Q_MHz": 7.23, "η": 0.21}, "C_Q_MHz": {"r²SCAN": 6.6, "LAK": 6.26, "HSE06": 6.76}, "η": {"r²SCAN": 0.59, "LAK": 0.59, "HSE06": 0.6}}, {"nucleus": "⁷¹Ga of atom 71", "is": "the nearest metal to an H on metal", "neighbours": "O at 1.96, 2.02, 2.04, 2.06 and 2.23 Å; H at 1.61 Å; nearest metal Ga at 2.99 Å", "from_the_defect_Å": 1.61, "in_the_perfect_film": "O at 1.91, 1.92, 1.97, 1.97 and 1.98 Å; nearest metal Ga at 2.79 Å", "moved_from_there_Å": 0.43, "in_the_perfect_film_in_r²SCAN": {"C_Q_MHz": 14.9, "η": 0.29}, "C_Q_MHz": {"r²SCAN": -14.8, "LAK": -14.7, "HSE06": -15.4}, "η": {"r²SCAN": 0.26, "LAK": 0.26, "HSE06": 0.25}}], "other_atoms_within_4_Å": {"columns": "the atom (and its neighbours), its distance from the defect in Å, C_Q in MHz in the perfect film in r²SCAN, the same here in r²SCAN, LAK and HSE06, and η here in r²SCAN", "rows": ["Ga 46 (4 O) 2.57 10.0 8.6 8.6 8.9 0.85", "O 151 (Ga3) 2.71 5.99 4.05 3.83 4.19 0.52", "O 169 (InGa2) 2.74 5.57 4.47 4.17 4.65 0.12", "O 85 (Ga3) 2.75 6.42 6.02 5.67 6.23 0.47", "O 157 (Ga3) 2.79 4.41 5.35 4.97 5.58 0.20", "O 177 (Ga3) 2.88 5.86 5.78 5.49 5.96 0.57", "O 127 (Ga3) 2.90 4.80 4.58 4.31 4.74 0.25", "Ga 53 (4 O) 3.11 -9.1 -10.1 -10.1 -10.5 0.27", "Ga 55 (5 O) 3.24 -24.7 24.7 24.9 25.5 0.83", "Ga 50 (5 O) 3.27 -12.3 16.9 17.0 17.5 0.33", "Ga 57 (4 O) 3.29 -19.3 -18.3 -18.2 -19.3 0.67", "O 126 (InGa2) 3.42 6.85 6.85 6.51 7.03 0.16", "Ga 64 (4 O) 3.42 24.2 20.5 20.4 21.1 0.91", "O 163 (Ga3) 3.43 -5.23 -5.46 -5.19 -5.63 0.72", "O 122 (Ga3) 3.45 4.64 5.36 5.06 5.52 0.26", "O 125 (Ga3) 3.47 -3.85 -4.40 -4.15 -4.59 0.88", "O 175 (Ga3) 3.58 5.57 5.77 5.41 5.95 0.15", "Ga 27 (5 O) 3.76 12.4 18.2 18.6 18.8 0.80", "O 79 (Ga3) 3.82 6.15 6.00 5.71 6.14 0.45", "Ga 59 (5 O) 3.82 10.6 11.9 11.8 12.3 0.46"]}, "run_times": ["r²SCAN ground state, with core levels and field gradients, in VASP, 2 runs (180 to 181 atoms): 590 to 792 s each on 16 vCPUs (AMD EPYC, Intel Xeon).", "LAK ground state, with core levels and field gradients, in VASP (181 atoms): 854 s on 16 vCPUs (AMD EPYC).", "HSE06 ground state, with core levels and field gradients, in VASP (181 atoms): 3,683 s on 16 vCPUs (AMD EPYC)."]}